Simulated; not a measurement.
{"formula": "Sr2CaTeO6", "space_group": "P2_1/c", "property": "Seebeck coefficient against doping and temperature", "of": {"carriers": "electrons"}, "method": {"name": "Boltzmann equation at a constant relaxation time, on r²SCAN's bands with spin–orbit coupling", "program": "The DFT code and BoltzTraP2 26.3.1", "known_error": "In our only tests with gaps over 1 eV in r²SCAN, on three oxides and TiCoSb, whose gaps reach 2.2 eV, it fell short of all 14 measured coefficients, typically by a third. Our checks add no k-points between the lines that a note describes, so a value can occasionally be off by several times what they show, above all where many bands cross near an edge, as in a supercell."}, "notes": ["Each mass is that of one parabolic band with as many electrons and the same conductivity or Seebeck coefficient.", "The values without an axis are for grains of all orientations side by side. In so low a symmetry the axes are the conductivity's principal ones, which are found anew at each doping and temperature.", "While one sign of carrier conducts, the coefficient depends on how the relaxation time changes with energy, and not on its length. The second set of values has scattering in proportion to the density of states, which in doped crystals missed measurements by more, nearly always falling short, and sometimes had the wrong sign.", "Doping only moves the Fermi level in the static crystal's bands, which is crude at 10²¹ per cm³. Phonon drag and polarons are left out, and whether the crystal can be so doped or so heated isn't calculated.", "The remaining notes are on the crystal's structure and ground state.", "The gap in r²SCAN is typically 20 to 30% too narrow, by our tests."], "values": {"net_doping_per_cm3": [1e+18, 1e+19, 1e+20, 1e+21], "seebeck_coefficient_microvolt_per_K": {"300 K": [-411, -220, -73, -41], "600 K": [-504, -308, -135, -74], "900 K": [-571, -374, -195, -101]}, "seebeck_coefficient_with_scattering_by_density_of_states_microvolt_per_K": {"300 K": [-363, -175, -42, 33], "600 K": [-449, -254, -83, 39], "900 K": [-500, -303, -118, 24]}, "seebeck_coefficient_by_axis_microvolt_per_K": {"best conducting": {"300 K": [-411, -220, -73, -41], "600 K": [-505, -309, -137, -74], "900 K": [-572, -376, -196, -100]}, "second": {"300 K": [-411, -220, -73, -42], "600 K": [-504, -308, -135, -75], "900 K": [-570, -374, -194, -101]}, "third": {"300 K": [-410, -219, -72, -41], "600 K": [-503, -308, -134, -74], "900 K": [-570, -373, -194, -102]}}, "conductivity_over_relaxation_time_1e18_per_ohm_m_s": {"300 K": [0.051, 0.51, 4.7, 29], "600 K": [0.048, 0.47, 4.4, 27], "900 K": [0.043, 0.42, 3.9, 25]}, "conductivity_over_relaxation_time_by_axis_1e18_per_ohm_m_s": {"best conducting": {"300 K": [0.054, 0.54, 5.0, 32], "600 K": [0.051, 0.5, 4.7, 30], "900 K": [0.046, 0.45, 4.2, 27]}, "second": {"300 K": [0.05, 0.5, 4.6, 28], "600 K": [0.047, 0.46, 4.3, 27], "900 K": [0.042, 0.41, 3.8, 24]}, "third": {"300 K": [0.049, 0.49, 4.5, 27], "600 K": [0.046, 0.45, 4.2, 25], "900 K": [0.041, 0.4, 3.7, 23]}}, "fermi_level_above_the_conduction_band_bottom_eV": {"300 K": [-0.06, 0.01, 0.14, 0.45], "600 K": [-0.17, -0.05, 0.12, 0.42], "900 K": [-0.32, -0.13, 0.08, 0.38]}, "conductivity_mass_in_electron_masses": {"300 K": [0.55, 0.55, 0.6, 0.97], "600 K": [0.59, 0.59, 0.64, 1.0], "900 K": [0.66, 0.67, 0.72, 1.1]}, "seebeck_mass_in_electron_masses": {"300 K": [0.53, 0.53, 0.54, 1.4], "600 K": [0.54, 0.55, 0.57, 1.3], "900 K": [0.61, 0.61, 0.66, 1.2]}, "highest_power_factor_over_relaxation_time_1e10_W_per_m_K2_s": {"300 K": 4.9, "600 K": 15, "900 K": 25}, "doping_at_that_power_factor_per_cm3": {"300 K": 1e+21, "600 K": 1e+21, "900 K": 1e+21}, "seebeck_coefficient_at_that_power_factor_microvolt_per_K": {"300 K": -41, "600 K": -74, "900 K": -101}, "with_a_coefficient_of_at_least_100_microvolt_per_K": {"highest_power_factor_over_relaxation_time_1e10_W_per_m_K2_s": {"300 K": 2.9, "600 K": 8.1}, "doping_at_that_power_factor_per_cm3": {"300 K": 3e+19, "600 K": 1e+20}, "seebeck_coefficient_at_that_power_factor_microvolt_per_K": {"300 K": -134, "600 K": -126}}, "gap_of_these_bands_eV": 4.33}, "structure": {"cell": {"a": 5.795, "b": 5.858, "c": 10.037, "beta": 125.04}, "sites": [["Sr", "4e", 0.258, 0.0362, 0.7499], ["Ca", "2a", 0, 0, 0], ["Te", "2d", 0.5, 0, 0.5], ["O", "4e", 0.1958, 0.0226, 0.2723], ["O", "4e", 0.273, 0.6927, 0.0379], ["O", "4e", 0.3551, 0.2342, 0.0435]], "relaxed_in": "r²SCAN", "starting_structure": "a measured one from the Crystallography Open Database"}, "ground_state": {"method": "r²SCAN", "program": "dft", "energy_above_hull_meV_per_atom": 0, "magnetic_order": "none"}, "notes_on_the_results": {"notes": ["The bands have a gap of 4.33 eV, against a gap of 4.33 eV without spin–orbit coupling.", "Within 0.3 eV of their bottom, the conduction bands have minima at Γ (one valley).", "The sums count the calculated bands' states within 1.2 eV of the band edges, with BoltzTraP2's limit on the Fermi function's argument (fd._FD_XMAX) set to 60. For the second set, our script finds the mean squared velocity at each energy in bins of 0.005 meV, on up to eight randomly shifted k-meshes.", "BoltzTraP2 interpolated the bands from 715 k-points that symmetry leaves distinct, and misses further points near the edges by about 1 meV. The crystal's lattice planes lie up to 8.2 Å apart, so each k-point near a band edge was put on a line of 12 across the zone, at right angles to those planes. As a check, the sums were repeated with lines of half as many, and with a Fourier series that is smoother from one line to the next, each time with other random shifts. That changes the given tables of Seebeck coefficients and conductivities by 2% or less, with a coefficient's size taken as at least 86 μV/K and at most 500.", "The highest power factor is sought among the dopings of 10¹⁷ to 10²¹ per cm³ that give the coefficient the carriers' own sign, and leave the Fermi level within 0.5 eV of the gap. At 300, 600 and 900 K it is still rising at one of those limits. At 300 and 600 K its coefficient is under 100 μV/K in size, so the carriers' own conduction of heat would leave a poor thermoelectric."]}, "run_times": {"this_property": ["r²SCAN+SOC single point with band energies, 6 runs (20 atoms, 36 k-points): from 31 s (bands at 35 k-points) to 4.0 min (bands at 166 k-points) on 16 vCPUs, summing to 13 min.", "BoltzTraP2, band interpolation and Boltzmann transport, 3 runs (20 atoms, 18 bands): from 28 s (715 irreducible k-points) to 36 s (424 irreducible k-points) on 4 vCPUs (AMD EPYC), summing to 98 s.", "BoltzTraP2, band interpolation and search for valleys (20 atoms, 18 bands, 225 irreducible k-points): 2 s on 4 vCPUs (AMD EPYC).", "Together these used 3.5 vCPU-hours."]}}